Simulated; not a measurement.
{"formula": "Sr2InGa3", "space_group": "Cm", "property": "plasma frequency and Fermi velocity", "method": {"name": "r²SCAN", "program": "The DFT code and BoltzTraP2 26.3.1", "known_error": "In our tests on 28 metals, its plasma frequencies missed the measured ones by 13% in the median and were mostly too high, most of all in the magnets Fe and FeSn, at 1.7 and 2.6 times the measured."}, "notes": ["BoltzTraP2 interpolated the bands from 1062 irreducible k-points. The sums over the Fermi surface are at 300 K, without spin–orbit coupling. The plasma frequency is Drude's, unscreened. All electrons are taken to have one mean free path λ, which isn't calculated. Correlations that make electrons heavier are left out."], "values": {"plasma_frequency_eV": 2.6, "rms_fermi_velocity_1e5_m_per_s": 6.07, "resistivity_times_mean_free_path_1e-16_ohm_m2": 47.2, "lowest_plasma_frequency_eV": 2.24, "highest_plasma_frequency_eV": 3.1, "resistivity_times_mean_free_path_along_best_axis_1e-16_ohm_m2": 34.0, "resistivity_times_mean_free_path_along_worst_axis_1e-16_ohm_m2": 61.7}, "structure": {"cell": {"a": 11.148, "b": 4.825, "c": 7.869, "beta": 134.68}, "sites": [["Sr", "2a", 0, 0, 0], ["Sr", "2a", 0.0928, 0, 0.5905], ["In", "2a", 0.3872, 0, 0.5725], ["Ga", "2a", 0.387, 0, 0.1975], ["Ga", "2a", 0.6984, 0, 0.3804], ["Ga", "2a", 0.7173, 0, 0.0438]], "relaxed_in": "r²SCAN", "starting_structure": "a calculated one from the Alexandria database"}, "ground_state": {"method": "r²SCAN", "program": "dft", "energy_above_hull_meV_per_atom": 61, "magnetic_order": "none"}, "notes_on_the_results": {"notes": ["The plasma frequency is 3.10 eV along b, 2.38 at 15° from the normal to the ab plane and 2.24 at 15° from a, with a root mean square of 2.60. On their own k-mesh, these sums have 0.18 states per eV and atom at the Fermi level.", "The resistivity times λ is 34.0 × 10⁻¹⁶ Ω m² along b, 55.6 normal to the ab plane and 61.7 along a, with a harmonic mean of 47.2."]}, "run_times": {"this_property": ["r²SCAN single point with band energies (6 atoms, 320 k-points, bands at 143 k-points): 29 s on 4 vCPUs (AMD EPYC).", "r²SCAN single point with band energies, 4 runs (6 atoms, 320 k-points): from 16 s (bands at 320 k-points) to 24 s (bands at 1,062 k-points) on 16 vCPUs (AMD EPYC), summing to 77 s.", "BoltzTraP2, band interpolation and Boltzmann transport, 3 runs (6 atoms, 4 bands): from 5 s (143 irreducible k-points) to 8 s (1,062 irreducible k-points) on 4 vCPUs (AMD EPYC), summing to 19 s.", "Together these used 24 vCPU-minutes."]}}